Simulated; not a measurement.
{"formula": "Sc2Mo4Al3C3", "space_group": "Cmcm", "property": "electric field gradients and quadrupole couplings", "method": {"name": "r²SCAN", "program": "dft", "known_error": "In our tests on 74 crystals, 83 quadrupole couplings of various elements lay typically 10% from the measured ones, and within 25% four times in five, though small ones can be far off."}, "notes": ["The gradients are for atoms at rest. Vzz is the tensor's principal value of largest size. A coupling is the size of eQVzz/h, for the isotope's tabulated quadrupole moment Q (Stone, IAEA, INDC(NDS)-0833, 2021). A site's number counts its element's sites in the structure's order."], "caution": "Some of these results are doubtful; see the notes after them.", "structure": {"cell": {"a": 9.359, "b": 5.371, "c": 13.535}, "sites": [["Sc", "8f", 0, 0.3379, 0.1107], ["Mo", "16h", 0.1616, 0.1725, 0.5789], ["Al", "4c", 0, 0.8126, 0.25], ["Al", "8g", 0.2431, 0.0826, 0.25], ["C", "4a", 0, 0, 0], ["C", "8e", 0.3318, 0, 0]], "relaxed_in": "r²SCAN", "starting_structure": "a calculated one from the Materials Project"}, "values": {"sites": {"Sc": {"Vzz_1e21_V_per_m2": -1.41, "asymmetry": 0.98, "isotope": "45Sc", "quadrupole_coupling_size_MHz": 7.49, "highest_NQR_line_MHz": 1.44}, "Mo": {"Vzz_1e21_V_per_m2": 2.31, "asymmetry": 0.87, "isotope": "95Mo", "quadrupole_coupling_size_MHz": 1.23, "highest_NQR_line_MHz": 0.332}, "Al1": {"Vzz_1e21_V_per_m2": -3.54, "asymmetry": 0.57, "Vzz_axis": "along c", "isotope": "27Al", "quadrupole_coupling_size_MHz": 12.5, "highest_NQR_line_MHz": 3.56}, "Al2": {"Vzz_1e21_V_per_m2": -3.16, "asymmetry": 0.5, "Vzz_axis": "along c", "isotope": "27Al", "quadrupole_coupling_size_MHz": 11.2, "highest_NQR_line_MHz": 3.22}, "C1": {"Vzz_1e21_V_per_m2": 1.26, "asymmetry": 0.39}, "C2": {"Vzz_1e21_V_per_m2": -0.98, "asymmetry": 0.53}}}, "ground_state": {"method": "r²SCAN", "program": "dft", "energy_above_hull_meV_per_atom": 0, "magnetic_order": "none"}, "notes_on_the_results": {"notes": ["By Löwdin's projections, Al1's p orbital along the axis of Vzz holds 1.01 electrons, and the two across it 0.75 each on average; Al2's p orbital along the axis of Vzz holds 0.98 electrons, and the two across it 0.74 each on average. These counts move charge from anions to cations, so they compare only between sites with like neighbours, and to about 0.03 electron. In our tests such counts followed large changes of a gradient, but not always those of about 10%.", "At Sc, Mo, C1 and C2, a coarser mesh of k-points may change the gradient by up to a quarter, or by 0.04 × 10²¹ V/m² where it is small.", "Where the asymmetry is near 1, Vzz's sign and axis say little."]}, "run_times": {"this_property": ["r²SCAN single point with electric field gradients, 2 runs (24 atoms): 12 s (288 k-points) and 20 s (576 k-points) on 16 vCPUs (AMD EPYC).", "r²SCAN single point (24 atoms, 288 k-points): 20 s on 16 vCPUs (AMD EPYC).", "Together these used 14 vCPU-minutes."]}}